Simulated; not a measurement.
{"material": "amorphous Al₄₆Hf₃₂Mg₂₂ oxide", "family": "amorphous high-κ oxides", "design": {"base": "Al", "second": "Mg", "second_percent": 22, "third": "Hf", "third_percent": 32, "fourth": null, "fourth_percent": 0, "nitrogen": 0}, "nominal_atomic_percent": {"Al": 18.04, "Hf": 12.55, "Mg": 8.63, "O": 60.78}, "method": "One cell of this glass, which learned potentials quenched from the melt and DFT then relaxed. One cell's values scatter about the glass's. Springs kept the hot anions from pairing. So fast a quench leaves more disorder than a real glass has, and the composition may really crystallise or unmix. VASP then calculated the cells in r²SCAN+rVV10 at one k-point, without spin. A cell counts as relaxed if no force is over 0.15 eV/Å. A learned potential proposes how the ions follow a strain or a field, and directions in which it slides are pinned. That can leave one cell's modulus a fifth too high. The moduli are Voigt's averages, an upper bound. Neighbours are counted within 1.32 times the cation's usual distance to its three nearest anions, and their means are over the cations. The mean bond length averages each kind of bond's median. The formation energy is from the elements' crystals and molecules, whose runs had their own cutoff and k-meshes, with no correction. The electrons' responses are plain r²SCAN's. The spectrum is of independent electrons on a finer mesh, with the empty bands raised by HSE06's shift. Tauc's line is fitted where α is 30,000 to 200,000 per cm, and no gap is given where it ends well below the cells' lowest transitions. The index is at 633 nm, from ε∞ in a finite field, with that spectrum's dispersion.", "check_against_measurements": {"summary": "Against measurements on dense films and bulk glasses of oxides and oxynitrides, this method's mean error, and its root-mean-square error in a change, were: density 1% low and 5% (45 cases); Young's modulus 18% low and 21% (29 cases); index 1% high and 3% (34 cases); dielectric constant κ 3% low and 37% (76 cases); Tauc gap 13% low and 23% (31 cases, and 1 with no value). Over amorphous materials of all sorts, they were 1% high and 2% for 50 bond lengths, and 1% high and 13% for 53 coordination numbers. No formation energy or thermal conductivity was compared.", "properties": {"density": {"bar": "met", "least_change_taken_as_resolved": "12%"}, "Young's modulus": {"bar": "missed, with an error in a change of 21% (23% among films), against a bar of 11% and 64% for predicting no change", "least_change_taken_as_resolved": "26%"}, "refractive index": {"bar": "missed, with an error in a change of 4.1% among films, against a bar of 3.5% and 19% for predicting no change", "least_change_taken_as_resolved": "7%"}, "dielectric constant κ": {"bar": "missed, with an error in a change of 37% (45% among films), against a bar of 15% and 90% for predicting no change", "least_change_taken_as_resolved": "57%"}, "Tauc gap": {"bar": "missed, with an error in a change of 23%, against a bar of 9% and 39% for predicting no change", "least_change_taken_as_resolved": "26%"}, "mean bond length": {"bar": "missed, with an error in a change of 2.7% among films, against a bar of 2% and 22% for predicting no change", "least_change_taken_as_resolved": "4%"}, "mean coordination number": {"bar": "missed, with an error in a change of 13% (15% among films), against a bar of 10% and 69% for predicting no change", "least_change_taken_as_resolved": "17%"}}}, "atoms_in_the_cell": {"Al": 18, "Hf": 12, "Mg": 9, "O": 60}, "density_g_per_cm3": 5.55, "youngs_modulus_gpa": 136.955, "mean_coordination": 5.231, "mean_bond_length_angstrom": 1.963, "formation_energy_ev_per_atom": -3.346, "bulk_modulus_gpa": 116.035, "shear_modulus_gpa": 52.542, "failures": [], "structure_from_the_learned_potential": {"cubic_cell_side_angstrom": 10.445, "positions_angstrom": {"Al": [[9.8, 6.026, 6.877], [5.672, 0.282, 5.729], [3.095, 3.2, 8.572], [4.22, 1.47, 0.612], [1.359, 5.984, 4.578], [0.549, 7.622, 10.008], [7.367, 1.634, 4.113], [3.771, 4.594, 0.737], [5.216, 2.888, 6.285], [0.344, 1.724, 7.575], [6.159, 8.953, 0.528], [6.585, 3.447, 10.296], [8.925, 9.871, 10.049], [9.726, 2.245, 0.089], [2.874, 6.207, 8.783], [4.19, 6.564, 4.427], [1.295, 3.522, 2.423], [9.836, 3.883, 5.153]], "Hf": [[1.145, 8.861, 6.894], [4.68, 9.555, 3.106], [4.744, 3.642, 3.411], [10.128, 0.956, 4.267], [7.835, 6.164, 9.246], [9.809, 6.013, 2.086], [8.356, 9.189, 7.004], [3.26, 9.036, 9.398], [6.704, 6.282, 1.816], [1.623, 8.78, 3.717], [7.009, 5.907, 5.04], [8.151, 9.129, 3.296]], "Mg": [[6.953, 1.107, 1.408], [8.171, 3.525, 2.384], [3.095, 0.818, 6.502], [5.578, 7.821, 7.356], [0.415, 4.537, 9.59], [2.571, 4.052, 6.226], [1.465, 0.04, 1.026], [6.057, 0.474, 8.578], [2.893, 1.294, 3.753]], "O": [[8.648, 5.051, 5.913], [0.199, 3.479, 1.028], [5.576, 4.452, 1.078], [1.524, 7.469, 8.516], [5.833, 4.178, 5.172], [4.09, 0.005, 4.906], [10.135, 0.556, 0.272], [7.821, 7.747, 4.694], [8.758, 10.241, 5.291], [5.794, 1.844, 10.172], [6.554, 7.239, 0.018], [7.958, 5.306, 3.241], [2.993, 5.332, 4.747], [6.861, 4.503, 8.962], [2.063, 4.68, 8.438], [1.704, 8.697, 0.312], [0.654, 5.108, 5.993], [8.45, 0.795, 2.92], [8.248, 5.285, 0.774], [3.486, 3.089, 10.264], [1.143, 1.932, 3.143], [8.059, 2.618, 0.602], [10.4, 10.39, 7.535], [6.348, 9.53, 6.778], [6.476, 2.598, 2.904], [4.004, 7.375, 8.247], [0.331, 4.572, 3.572], [5.336, 5.75, 3.293], [9.419, 8.25, 9.63], [10.288, 9.57, 3.15], [5.34, 6.931, 5.65], [9.87, 7.775, 6.668], [7.46, 7.257, 7.589], [6.596, 1.818, 5.652], [9.639, 5.612, 8.533], [2.092, 2.156, 7.534], [3.007, 0.463, 10.28], [0.44, 6.124, 0.445], [5.262, 9.346, 9.476], [4.878, 1.265, 7.173], [1.788, 7.614, 5.425], [0.003, 2.354, 5.93], [7.99, 10.381, 8.629], [8.854, 2.78, 4.133], [7.679, 9.807, 0.838], [0.781, 6.985, 3.208], [5.205, 10.385, 1.356], [4.04, 2.013, 2.322], [3.71, 2.677, 4.993], [1.38, 10.295, 5.194], [2.756, 9.764, 7.663], [3.573, 7.894, 3.484], [6.116, 8.238, 2.32], [8.611, 7.545, 2.067], [6.417, 10.312, 4.005], [2.897, 4.29, 2.259], [3.364, 6.054, 10.433], [2.678, 10.109, 2.622], [10.198, 2.698, 8.918], [4.234, 3.838, 7.406]]}}, "structure_relaxed_by_dft": {"cubic_cell_side_angstrom": 10.443, "positions_angstrom": {"Al": [[9.808, 6.028, 6.877], [5.671, 0.286, 5.728], [3.09, 3.194, 8.575], [4.219, 1.467, 0.614], [1.364, 5.986, 4.569], [0.535, 7.606, 10.0], [7.367, 1.628, 4.11], [3.767, 4.597, 0.737], [5.214, 2.895, 6.282], [0.341, 1.721, 7.579], [6.156, 8.949, 0.536], [6.584, 3.451, 10.297], [8.919, 9.856, 10.055], [9.719, 2.24, 0.088], [2.868, 6.204, 8.781], [4.197, 6.565, 4.416], [1.298, 3.523, 2.425], [9.843, 3.878, 5.16]], "Hf": [[1.148, 8.867, 6.886], [4.676, 9.567, 3.104], [4.751, 3.646, 3.408], [10.125, 0.961, 4.273], [7.836, 6.162, 9.243], [9.804, 6.008, 2.096], [8.359, 9.191, 6.998], [3.253, 9.02, 9.403], [6.714, 6.29, 1.82], [1.623, 8.779, 3.71], [7.022, 5.915, 5.061], [8.158, 9.136, 3.275]], "Mg": [[6.951, 1.112, 1.406], [8.178, 3.521, 2.394], [3.096, 0.811, 6.51], [5.572, 7.824, 7.346], [0.408, 4.529, 9.586], [2.579, 4.068, 6.226], [1.464, 0.04, 1.012], [6.053, 0.475, 8.579], [2.893, 1.298, 3.754]], "O": [[8.659, 5.047, 5.916], [0.206, 3.465, 1.028], [5.571, 4.448, 1.073], [1.52, 7.468, 8.511], [5.827, 4.191, 5.168], [4.089, 0.012, 4.905], [10.13, 0.55, 0.264], [7.832, 7.744, 4.677], [8.745, 10.253, 5.287], [5.791, 1.847, 10.174], [6.562, 7.243, 0.019], [7.958, 5.304, 3.244], [2.999, 5.336, 4.737], [6.866, 4.498, 8.956], [2.056, 4.676, 8.436], [1.68, 8.693, 0.308], [0.663, 5.112, 5.99], [8.455, 0.804, 2.908], [8.247, 5.285, 0.769], [3.475, 3.085, 10.271], [1.144, 1.938, 3.156], [8.058, 2.62, 0.602], [10.386, 10.388, 7.526], [6.354, 9.529, 6.772], [6.484, 2.604, 2.899], [4.0, 7.365, 8.236], [0.331, 4.566, 3.579], [5.338, 5.755, 3.282], [9.396, 8.23, 9.629], [10.281, 9.565, 3.15], [5.344, 6.94, 5.64], [9.866, 7.776, 6.673], [7.453, 7.23, 7.56], [6.582, 1.825, 5.64], [9.646, 5.621, 8.535], [2.09, 2.134, 7.556], [3.012, 0.455, 10.274], [0.431, 6.111, 0.447], [5.258, 9.333, 9.478], [4.877, 1.262, 7.172], [1.773, 7.609, 5.417], [0.022, 2.356, 5.933], [7.978, 10.368, 8.642], [8.857, 2.773, 4.15], [7.68, 9.799, 0.859], [0.782, 6.983, 3.199], [5.205, 10.385, 1.348], [4.051, 2.006, 2.33], [3.708, 2.686, 4.994], [1.38, 10.29, 5.193], [2.76, 9.752, 7.662], [3.576, 7.906, 3.497], [6.098, 8.238, 2.316], [8.605, 7.539, 2.069], [6.422, 10.314, 3.997], [2.903, 4.285, 2.264], [3.347, 6.06, 10.437], [2.676, 10.114, 2.613], [10.179, 2.7, 8.913], [4.227, 3.833, 7.408]]}}, "run_times": ["melt and quench on the learned potential PET-MAD-S 1.6 (with VASP's single points, to correct its pressure), 6 runs (97 to 102 atoms): 5,331 to 6,531 s each on 4 vCPUs (AMD EPYC).", "r²SCAN+rVV10 relaxation in VASP, 6 runs (97 to 102 atoms): 296 to 648 s each on 16 vCPUs (AMD EPYC, Intel Xeon).", "r²SCAN response to a field in VASP, 4 runs (97 to 102 atoms): 639 to 1,413 s each on 16 vCPUs (AMD EPYC).", "r²SCAN+rVV10 force constants in VASP, 4 runs (97 to 102 atoms): 523 to 580 s each on 16 vCPUs (AMD EPYC, Intel Xeon).", "r²SCAN+rVV10 elastic constants in VASP, 6 runs (97 to 102 atoms): 640 to 1,144 s each on 16 vCPUs (AMD EPYC, Intel Xeon).", "HSE06 levels in VASP, 4 runs (97 to 102 atoms): 163 to 367 s each on 16 vCPUs (AMD EPYC, Intel Xeon).", "r²SCAN optical spectrum in VASP, 4 runs (97 to 102 atoms): 549 to 809 s each on 16 vCPUs (AMD EPYC)."]}